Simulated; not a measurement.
{"film": "organosilicate glass (SiCOH) with one methyl group to three Si", "guest": "Na", "charge": "0", "method": "Plane-wave PAW DFT in our DFT code, at Γ, in fixed periodic cells with one added atom of the guest. Many starts were proposed by a learned potential, and r²SCAN found every structure here, with a cutoff of 330 eV, coarse grids and a held total spin. Energies are single points at those structures, with a free spin and the program's search for lower electronic states, in r²SCAN, r²SCAN+rVV10 and PBEsol at 570 eV, and in HSE06 and DD-PBE0 at 510 eV. (The cutoffs are smooth, and the program's warnings quote their upper ends, 10% higher.) Another method may prefer another site, spin or path than r²SCAN's. DD-PBE0 is PBE0 with 1/ε∞ of exact exchange, here 0.48. A full shell with a wide gap was tested for a magnetic state only in r²SCAN. There is no spin–orbit coupling, and no thermal or zero-point term. A cell's highest filled and lowest empty Kohn–Sham levels are given where they lie at the guest, shifted for its images, which can put them outside the gap.", "cells": "The film is modelled by 5 periodic cells, with no surface, which were chosen from 12 for a low energy and a wide gap. Each was built from chosen groups, with no dangling bond, by Wooten, Winer and Weaire's bond switching on our own rough springs, at a chosen 1.72 g/cm³, so its chemistry is assumed, and a deposited film has more defects. The learned potential PET-MAD-S 1.6 then relaxed each, with or without a brief anneal, and kept whichever of 60 or more local disturbances lowered it, and r²SCAN+rVV10 relaxed it to zero stress. This record uses 3 of them.", "check_against_measurements": "This film and charge haven't been checked. In the method's main check, which it missed, singly charged ions' barriers in SiO₂ and As₂Se₃ were about a quarter too low. Six looser comparisons were from 56% too low to 31% too high, and four disputed or doubtful measurements were missed by factors of 2 to 9.", "known_errors": "Cells' barriers scatter by a median 21% of their mean. A missed chain leaves a barrier too high, and a missed site too low. Searched twice as hard from another seed, 11 barriers under 2.8 eV moved by a mean of 7% (37% at worst). Higher ones are usually too high: 11 moved by a mean of 12% (39% at worst), mostly downwards. The RPA, at r²SCAN's structures, differed from 113 full shells' barriers by a mean of 4%, and VASP's r²SCAN from 14 barriers by 1%. In cells four times as large, 9 barriers at charge +1 moved by a mean of 1.4%, and 3 other saddles weren't found again. Real films have rarer and deeper traps, and other defects, than a few small cells do.", "film_alone": {"atoms_in_a_cell": {"Si": 30, "C": 10, "O": 55, "H": 30}, "density_g_per_cm3": 1.79, "r²SCAN_permittivity_at_Γ_as_a_median_of_three_cells": {"static": 3.27, "optical": 2.07}, "gap_at_Γ_eV": {"r²SCAN": 6.36, "r²SCAN+rVV10": 6.22, "PBEsol": 5.68, "HSE06": 7.25, "DD-PBE0": 10.12}}, "definitions": "A cell's barrier is the highest top on the lowest chain of hops found that takes the guest from its lowest site to a site at least 10 Å away, and counts from the lowest site. The search, in r²SCAN, pulled the guest from the low sites in many directions, ran elastic bands between some of them, converged the saddles that mattered, and relaxed to both sides of each. The other methods were run only at the first site and r²SCAN's one or two highest tops, so they can miss their own highest. It's that atom's own barrier, with no field and no other defect. The charge is the whole cell's, and the barrier has no correction for its images. The film's strain energy is that of its atoms as they stand, with the guest taken away, over the untouched film. Its lasting change compares the last site with the first, each emptied and relaxed. Two of the film's atoms count as bonded up to 0.33 Å over their covalent radii's sum, unless both are Si, Ge, B or P and they share two or more N, O or C neighbours. A bond is listed as broken or made only if their distance also changes by over 0.5 Å, and a metal's contacts with metals, Si or Ge aren't listed.", "this_charge's_mean_energy_over_the_stablest_at_mid-gap_eV": {"r²SCAN": 2.28, "HSE06": 2.61}, "mean_barrier_eV": {"r²SCAN": 0.47, "r²SCAN+rVV10": 0.46, "PBEsol": 0.36, "HSE06": 0.52, "DD-PBE0": 0.65}, "methods_spread_percent_of_r²SCAN's": 62, "methods_agree_on_the_cells'_order": false, "rates": {"about": "log₁₀ of the rate a second of such a move, from each method's mean barrier, with an assumed prefactor of 10¹³ a second, no field, and the film and the charge unchanged. An error of 0.2 eV is 1.5 powers of ten at 400 °C.", "100 °C": {"r²SCAN": 6.7, "r²SCAN+rVV10": 6.8, "PBEsol": 8.1, "HSE06": 6.0, "DD-PBE0": 4.2, "r²SCAN's_slowest_and_fastest_cells": [6.3, 6.9]}, "400 °C": {"r²SCAN": 9.5, "r²SCAN+rVV10": 9.6, "PBEsol": 10.3, "HSE06": 9.1, "DD-PBE0": 8.1, "r²SCAN's_slowest_and_fastest_cells": [9.3, 9.6]}}, "by_cell": {"cell 1": {"search": "142 pulls and 5 bands met 23 sites and 9 converged saddles, in 4,042 force calls, of which the last 3,655 gained little or nothing.", "barrier_eV": {"r²SCAN": 0.45, "r²SCAN+rVV10": 0.42, "PBEsol": 0.34, "HSE06": 0.56, "DD-PBE0": 0.74}, "r²SCAN": {"lowest_site": {"film's_bonds_changed": "none", "neighbours_Å": "O 2.52, O 2.76, O 2.85", "guest's_Bader_charge_e": 0.41, "cell's_moment_μB": 1.0, "guest's_Hirshfeld_moment_μB": 0.42, "film's_strain_energy_eV": 0.1, "atoms_within_3.6_Å_of_the_guest_xyz": "O 0.46 -2.03 -1.42; O -2.58 0.52 -0.84; O -2.02 -1.95 -0.51; H 2.42 -1.34 1.59; Si -0.97 -2.80 -1.44; O -1.67 2.88 -0.28; Si -3.28 -0.92 -0.69; Si -2.45 2.04 -1.40"}, "highest_top": {"distance_from_the_lowest_site_Å": 4.4, "film's_bonds_changed_since_then": "none", "neighbours_Å": "H 2.22, O 2.47, O 2.50, O 2.65", "guest's_Bader_charge_e": 0.71, "cell's_moment_μB": 1.0, "guest's_Hirshfeld_moment_μB": 0.19, "film's_strain_energy_eV": 0.23, "atoms_within_3.6_Å_of_the_guest_xyz": "H -1.19 -0.79 1.70; O -0.30 -2.38 -0.60; O 1.18 -0.85 -2.03; O 0.60 2.59 -0.01; H -1.88 0.85 1.73; C -2.10 -0.21 1.87; O -1.96 2.32 -0.36; Si 1.56 0.63 -2.63; H -2.86 -0.54 1.16; O 2.38 1.41 -1.49; Si 0.70 -2.39 -1.91; O 0.14 1.34 -2.88; H 2.82 0.98 1.36; Si -0.84 3.17 0.45; Si 2.21 2.55 -0.34"}, "hops": [{"top_eV": 0.16, "neighbours_at_the_top_Å": "O 2.61", "next_site_eV": 0.1, "neighbours_there_Å": "O 2.56, O 2.84", "guest_moves_Å": 3.6, "film's_largest_move_Å": 0.3}, {"top_eV": 0.45, "neighbours_at_the_top_Å": "H 2.22, O 2.47, O 2.50, O 2.65", "next_site_eV": 0.05, "neighbours_there_Å": "O 2.57, O 2.62, O 2.76", "guest_moves_Å": 6.8, "film's_largest_move_Å": 0.4, "lesser_sites_passed": 1}, {"top_eV": 0.3, "neighbours_at_the_top_Å": "O 2.63", "next_site_eV": 0.0, "neighbours_there_Å": "O 2.52, O 2.76, O 2.85", "guest_moves_Å": 5.0, "film's_largest_move_Å": 0.3}], "film's_bonds_changed_at_the_end": "none", "lasting_change_in_the_film_eV": 0.0}}, "cell 2": {"search": "103 pulls and 9 bands met 30 sites and 18 converged saddles, in 4,657 force calls, of which the last 3,773 gained little or nothing.", "barrier_eV": {"r²SCAN": 0.47, "r²SCAN+rVV10": 0.49, "PBEsol": 0.49, "HSE06": 0.37, "DD-PBE0": 0.31}, "r²SCAN": {"lowest_site": {"film's_bonds_changed": "none", "neighbours_Å": "O 2.40, O 2.66, O 2.77", "guest's_Bader_charge_e": 0.51, "cell's_moment_μB": 1.0, "guest's_Hirshfeld_moment_μB": 0.33, "film's_strain_energy_eV": 0.11, "atoms_within_3.6_Å_of_the_guest_xyz": "O -0.38 1.17 2.06; O 1.27 1.98 -1.24; O 1.55 -0.50 2.25; O 1.36 -0.09 -2.90; H 1.72 -2.71 0.10; Si 0.87 0.74 3.04; H 2.91 -1.49 -0.39; Si 2.12 1.25 -2.46; H -2.92 -1.37 -1.35; C 2.69 -2.27 0.34; Si -1.70 2.08 2.39"}, "highest_top": {"distance_from_the_lowest_site_Å": 3.8, "film's_bonds_changed_since_then": "none", "neighbours_Å": "none (the nearest is H at 2.65)", "guest's_Bader_charge_e": 0.38, "cell's_moment_μB": 1.0, "guest's_Hirshfeld_moment_μB": 0.48, "film's_strain_energy_eV": 0.1, "atoms_within_3.6_Å_of_the_guest_xyz": "H -2.04 -1.68 -0.21; H 2.37 1.19 -0.10; H 0.23 1.08 -2.68; H 0.38 -1.03 2.71; H -1.43 -2.17 1.40; H -2.54 -0.05 1.79; C -1.99 -2.50 0.52; H -0.15 0.56 3.28"}, "hops": [{"top_eV": 0.47, "neighbours_at_the_top_Å": "none (the nearest is H at 2.65)", "next_site_eV": 0.18, "neighbours_there_Å": "O 2.42, O 2.48", "guest_moves_Å": 6.2, "film's_largest_move_Å": 0.3, "lesser_sites_passed": 1}, {"top_eV": 0.29, "neighbours_at_the_top_Å": "O 2.80", "next_site_eV": 0.18, "neighbours_there_Å": "O 2.52, O 2.60", "guest_moves_Å": 4.3, "film's_largest_move_Å": 0.5, "lesser_sites_passed": 1}, {"top_eV": 0.32, "neighbours_at_the_top_Å": "O 2.43, H 2.46, O 2.58", "next_site_eV": 0.16, "neighbours_there_Å": "O 2.50, O 2.56", "guest_moves_Å": 4.8, "film's_largest_move_Å": 0.5}, {"top_eV": 0.21, "neighbours_at_the_top_Å": "O 2.81", "next_site_eV": 0.17, "neighbours_there_Å": "O 2.51, O 2.90", "guest_moves_Å": 2.0, "film's_largest_move_Å": 0.2}], "film's_bonds_changed_at_the_end": "none", "lasting_change_in_the_film_eV": 0.0}}, "cell 3": {"search": "179 pulls and 5 bands met 20 sites and 6 converged saddles, in 4,243 force calls, of which the last 3,651 gained little or nothing.", "barrier_eV": {"r²SCAN": 0.5, "r²SCAN+rVV10": 0.48, "PBEsol": 0.27, "HSE06": 0.62, "DD-PBE0": 0.9}, "r²SCAN": {"lowest_site": {"film's_bonds_changed": "none", "neighbours_Å": "O 2.52, O 2.67", "guest's_Bader_charge_e": 0.35, "cell's_moment_μB": 1.0, "guest's_Hirshfeld_moment_μB": 0.51, "highest_filled_level": {"over_the_film's_valence_edge_eV": 5.28, "share_on_the_guest": 0.45}, "film's_strain_energy_eV": 0.06, "atoms_within_3.6_Å_of_the_guest_xyz": "O 2.28 0.10 -1.07; O 0.75 -1.89 -1.73; Si 2.17 -1.18 -2.09; H 1.24 -1.55 2.71"}, "highest_top": {"distance_from_the_lowest_site_Å": 10.1, "film's_bonds_changed_since_then": "none", "neighbours_Å": "O 2.42, O 2.47, H 2.54, O 2.92", "guest's_Bader_charge_e": 0.8, "cell's_moment_μB": 1.0, "guest's_Hirshfeld_moment_μB": 0.14, "film's_strain_energy_eV": 0.22, "atoms_within_3.6_Å_of_the_guest_xyz": "O -1.05 -2.14 0.42; O -2.34 -0.01 0.79; H -0.03 2.05 1.50; H -0.51 2.57 -0.13; H 1.48 -1.44 -1.69; O 2.83 0.55 0.46; O -0.86 -1.01 -2.68; C -0.35 2.91 0.89; Si -2.33 -1.58 1.26; C 2.56 -1.27 -1.76; Si 3.14 0.37 -1.14; O 2.40 1.62 -1.84; O 0.25 1.24 -3.32"}, "hops": [{"top_eV": 0.37, "neighbours_at_the_top_Å": "O 2.32, O 2.44, H 2.47, O 2.82", "next_site_eV": 0.24, "neighbours_there_Å": "O 2.41, O 2.41, O 2.54, O 2.58", "guest_moves_Å": 4.7, "film's_largest_move_Å": 0.6}, {"top_eV": 0.5, "neighbours_at_the_top_Å": "O 2.42, O 2.47, H 2.54, O 2.92", "next_site_eV": 0.43, "neighbours_there_Å": "O 2.43, O 2.58, O 2.71", "guest_moves_Å": 7.8, "film's_largest_move_Å": 0.5, "lesser_sites_passed": 3}], "film's_bonds_changed_at_the_end": "none", "lasting_change_in_the_film_eV": 0.0}}}, "doubts": ["Some of these results are doubtful; see the notes after them."], "notes_on_the_results": {"doubts": ["At the highest top in cell 1, in r²SCAN, r²SCAN+rVV10 and PBEsol, an electron lies in the film, away from the guest.", "At the highest top in cell 1, in HSE06, much of the spin lies in the film, away from the guest.", "At the highest top in cell 3, in r²SCAN, r²SCAN+rVV10, PBEsol and HSE06, an electron lies in the film, away from the guest."]}, "run_times": ["further relaxations at one charge, in r²SCAN at the searches' cutoff, in our DFT code, 3 runs (126 atoms): 71 to 74 s each on one H200.", "a stretch of the search for hops, in r²SCAN at the searches' cutoff, in our DFT code, 3 runs (126 atoms): 726 to 790 s each on one H200.", "single points in r²SCAN, with the search for lower states, in our DFT code, 7 runs (125 to 126 atoms): 106 to 557 s each on 8 vCPUs (AMD EPYC, Intel Xeon).", "single points in r²SCAN, then r²SCAN+rVV10, then PBEsol, with the search for lower states, in our DFT code, 9 runs (126 atoms): 141 to 280 s each on 8 vCPUs (AMD EPYC).", "single points in HSE06, then DD-PBE0, with the search for lower states, in our DFT code, 9 runs (126 atoms): 22 to 32 s each on one H200.", "relaxations of the film with the guest taken out, in r²SCAN at the searches' cutoff, in our DFT code, 3 runs (125 atoms): 155 to 184 s each on 4 vCPUs (Intel Xeon)."]}